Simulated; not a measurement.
{"formula": "C12H12CdCl2N4", "space_group": "P-1", "property": "relaxed structure and formation energy", "method": {"name": "r²SCAN+rVV10", "program": "dft", "known_error": "On molecular and organic crystals with hydrogen in our tests, none with a Hubbard U, it put 14 formation energies 0.1 eV per atom below their measured enthalpies, and made volumes 5% too small, on average. Its competing phases and elements may have used any of our builds. Put on one zero, their energies agreed within 0.13 meV per atom in nine of ten, but about one magnetic run in fifty ended in another state."}, "notes": ["The hull is built from a list of measured and predicted phases of these elements, in the same method. Most of those were relaxed by a learned potential and then loosely by DFT, which in a few left the potential's cell as it was.", "The formation energy leaves out zero-point energy, which matters with so much hydrogen, and in our tests those of compounds rich in N–H bonds lay 0.06 to 0.19 eV per atom below their measured enthalpies.", "The cohesive energy is relative to free atoms, and not to free molecules.", "An organic compound can lie far above the hull and still keep, since its bonds change only over high barriers.", "The groups are judged by their atoms' distances, and leave out bonds to metals.", "A label such as C1 counts that element's sites, in the structure's order.", "The formation energy is relative to hcp Cd, graphite, N₂ molecules, H₂ molecules and Cl₂ molecules.", "Our list of phases has no other structure of this formula, so none was compared.", "In a crystal of molecules, the gap in r²SCAN+rVV10 was typically 35 to 45% narrower than by G₀W₀ in our tests."], "structure": {"cell": {"a": 7.78, "b": 9.858, "c": 9.965, "alpha": 92.88, "beta": 115.2, "gamma": 106.98}, "sites": [["Cd", "2i", 0.2279, 0.1644, 0.0191], ["C", "2i", 0.2081, 0.259, 0.5785], ["C", "2i", 0.2195, 0.4452, 0.7728], ["C", "2i", 0.2252, 0.3026, 0.7211], ["C", "2i", 0.2391, 0.4827, 0.926], ["C", "2i", 0.2404, 0.1284, 0.5807], ["C", "2i", 0.2574, 0.0349, 0.4693], ["C", "2i", 0.2567, 0.622, 0.1165], ["C", "2i", 0.2684, 0.4878, 0.1527], ["C", "2i", 0.2645, 0.7295, 0.2172], ["C", "2i", 0.292, 0.458, 0.2932], ["C", "2i", 0.2856, 0.6975, 0.3562], ["C", "2i", 0.3004, 0.5649, 0.3939], ["N", "2i", 0.239, 0.6144, 0.9726], ["N", "2i", 0.2563, 0.4033, 0.0313], ["N", "2i", 0.2601, 0.2023, 0.8048], ["N", "2i", 0.2679, 0.0977, 0.7168], ["H", "2i", 0.0789, 0.4571, 0.6909], ["H", "2i", 0.1168, 0.9437, 0.4027], ["H", "2i", 0.178, 0.3155, 0.486], ["H", "2i", 0.2941, 0.0967, 0.3916], ["H", "2i", 0.2323, 0.6945, 0.9124], ["H", "2i", 0.2571, 0.8331, 0.1889], ["H", "2i", 0.3007, 0.011, 0.7577], ["H", "2i", 0.3048, 0.3556, 0.3219], ["H", "2i", 0.2926, 0.7762, 0.4396], ["H", "2i", 0.3401, 0.5308, 0.7649], ["H", "2i", 0.3215, 0.5481, 0.5057], ["H", "2i", 0.3768, -0.0084, 0.5293], ["Cl", "2i", 0.0537, 0.8874, 0.8951], ["Cl", "2i", 0.4427, 0.8244, 0.7713]], "relaxed_in": "r²SCAN+rVV10", "before_relaxation": {"source": "a measured one from the Crystallography Open Database", "space_group": "P-1", "cell": {"a": 7.831, "b": 9.798, "c": 10.198, "alpha": 92.86, "beta": 112.01, "gamma": 105.49}, "sites": [["Cd", "2i", 0.2268, 0.1639, 0.024], ["C", "2i", 0.2118, 0.2679, 0.6001], ["C", "2i", 0.2164, 0.45, 0.7905], ["C", "2i", 0.2272, 0.3088, 0.7381], ["C", "2i", 0.2387, 0.4858, 0.9406], ["C", "2i", 0.2405, 0.1367, 0.5964], ["C", "2i", 0.2477, 0.0415, 0.4818], ["C", "2i", 0.2608, 0.6239, 0.1285], ["C", "2i", 0.2671, 0.4882, 0.1606], ["C", "2i", 0.2725, 0.732, 0.2278], ["C", "2i", 0.2878, 0.4569, 0.2957], ["C", "2i", 0.2928, 0.6989, 0.3609], ["C", "2i", 0.3015, 0.5644, 0.395], ["N", "2i", 0.244, 0.6181, 0.9888], ["N", "2i", 0.2526, 0.403, 0.0406], ["N", "2i", 0.2586, 0.2058, 0.8152], ["N", "2i", 0.2668, 0.102, 0.7262], ["H", "2i", 0.0921, 0.458, 0.728], ["H", "2i", 0.1497, 0.9504, 0.4602], ["H", "2i", 0.1868, 0.3201, 0.5251], ["H", "2i", 0.2252, 0.0851, 0.3971], ["H", "2i", 0.2379, 0.6874, 0.9404], ["H", "2i", 0.2668, 0.822, 0.2053], ["H", "2i", 0.2867, 0.023, 0.7506], ["H", "2i", 0.2924, 0.3668, 0.3185], ["H", "2i", 0.3011, 0.7684, 0.4305], ["H", "2i", 0.3149, 0.5243, 0.7762], ["H", "2i", 0.3168, 0.5467, 0.4869], ["H", "2i", 0.3728, 0.0274, 0.5139], ["Cl", "2i", 0.0617, 0.8891, 0.9015], ["Cl", "2i", 0.4686, 0.835, 0.7835]]}}, "values": {"formation_energy_eV_per_atom": -0.184, "energy_above_hull_meV_per_atom": 172, "cohesive_energy_eV_per_atom": 4.82, "band_gap_eV": 3.76, "gap_is_direct": true, "least_direct_gap_eV": 3.76, "density_g_per_cm3": 2.03, "volume_Å3_per_atom": 10.45, "magnetic_order": "none", "covalent_groups_of_non_metals_per_formula_unit": {"C12H12N4": 1}, "dimensions_of_bonding": 0, "is_polar": false, "nearest_neighbours_Å": {"N–H": 1.02, "C–H": 1.08, "C–N": 1.32, "Cd–N": 2.29, "H–Cl": 2.39, "Cd–Cl": 2.49}, "neighbours": {"Cd": "2 N at 2.29 Å and 3 Cl (1 at 2.49, 1 at 2.60 and 1 at 2.63 Å) [CdN₂Cl₃ square pyramid]", "C1, C9, C10, C11 and C12": "1 H at 1.08 Å and 2 C at 1.38 to 1.40 Å (C–C–C 106 to 122°)", "C2": "2 H at 1.10 Å (104° apart) and 2 C at 1.48 and 1.49 Å (C–C–C 120°)", "C3, C5, C7 and C8": "1 N at 1.34 to 1.39 Å and 2 C at 1.38 to 1.49 Å", "C4": "2 N at 1.32 and 1.36 Å and 1 C at 1.48 Å", "C6": "3 H at 1.09 Å and 1 C at 1.48 Å", "N1": "1 H at 1.02 Å and 2 C at 1.36 and 1.38 Å (C–N–C 108°)", "N2": "2 C at 1.32 and 1.39 Å (106° apart) and 1 Cd at 2.29 Å", "N3": "1 C at 1.34 Å, 1 N at 1.35 Å (C–N–N 105°) and 1 Cd at 2.29 Å", "N4": "1 H at 1.02 Å, 1 C at 1.35 Å and 1 N at 1.35 Å (C–N–N 112°)", "H1, H2, H3, H4, H6, H8, H9, H10, H11 and H12": "1 C at 1.08 to 1.10 Å", "H5": "1 N at 1.02 Å, facing 1 Cl at 2.64 Å (N–H···Cl 130°)", "H7": "1 N at 1.02 Å, facing 1 Cl at 2.39 Å (N–H···Cl 153°)", "Cl1": "2 Cd at 2.60 and 2.63 Å (97° apart)", "Cl2": "1 H at 2.39 Å (bonded to another atom) and 1 Cd at 2.49 Å"}, "shortest_distances_of_other_pairs_Å": {"Cd–Cd": 3.9}, "lowest_mixture_of_other_formulas": [{"formula": "C", "share_of_atoms": 0.387}, {"formula": "Cd(NH3)2Cl2", "space_group": "C2/m", "share_of_atoms": 0.355, "formation_energy_eV_per_atom": -0.738, "structure_is_from": "the Materials Project"}, {"formula": "NH3", "space_group": "P2_13", "share_of_atoms": 0.258, "formation_energy_eV_per_atom": -0.365, "structure_is_from": "the Materials Project"}], "energy_above_that_mixture_meV_per_atom": 172}, "measured": ["Measured at an unlisted temperature: a = 7.831 Å, b = 9.798 Å, c = 10.198 Å, α = 92.86°, β = 112.01° and γ = 105.49° (Sbai et al., Acta Crystallographica C, 2003; COD 2013418). The relaxed volume is 6.0% smaller. In the measured cell, the relaxed fractional coordinates put every atom but H within 0.23 Å of its measured place, and every H within 0.55 Å. A measured place of H is often rough, above all where it was found with X-rays, which hardly see H and put it too near the atom that it is bonded to."], "notes_on_the_results": {"notes": ["DFT reaches this structure both by itself and after a learned potential has taken the relaxation's first steps. No distortion of lower symmetry was looked for, except any that an order of spins or orbitals brings, so the crystal may be unstable against one.", "Its volume ends 6% smaller than in the measured structure from which it began. The calculation leaves out thermal and zero-point expansion.", "Through its 2 N and 3 Cl, Cd shares an edge with 1 Cd. That count leaves out C.", "The strongest bonds, judged by their lengths, form separate Cd₂C₂₄N₈H₂₄Cl₄ groups, and the shortest contact between those is H–H at 2.06 Å. Between atoms other than H it is C–N at 3.29 Å.", "No moments survive from a start with parallel spins.", "The band gap is direct, at the zone-boundary point k = (0.5, 0, 0). Here k is in the reciprocal axes of the conventional cell."]}, "run_times": {"relaxation_and_ground_state": ["The learned potential PET-MAD, first guess at the structure, which DFT may not use (62 atoms): 52 s on 4 vCPUs (AMD EPYC).", "r²SCAN+rVV10 single point, 2 runs (62 atoms, 18 k-points, spin-polarised): 15 to 35 s each on 16 vCPUs.", "r²SCAN+rVV10 relaxation, 5 runs (62 atoms): from 14 s (12 k-points, 7 steps) to 74 s (18 k-points, 15 steps) on 16 vCPUs, summing to 3.9 min.", "r²SCAN+rVV10 single point with band energies, 2 runs (62 atoms, 18 k-points): 24 s (bands at 33 k-points) and 26 s (bands at 78 k-points) on 16 vCPUs (Intel Xeon).", "Together these used 93 vCPU-minutes."]}}